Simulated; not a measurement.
{"formula": "Cu2CdGeTe2S2", "space_group": "C2", "property": "point defect", "of": {"defect": "Cd vacancy"}, "method": {"name": "DD-RSH-CAM supercell at one k-point, with the atoms held where r²SCAN left them after a search in PBEsol, and corrected for its size", "program": "VASP 6.6.1, with our DFT code for the band gap and the permittivities, and pydefect 0.10.1 for the correction"}, "notes": ["Those differ slightly, which adds to the error of any difference between the runs, and can by itself fail a check.", "Charges from +2 to −2 were calculated, in a supercell of 48 atoms whose images lie 10.8 Å apart. There, at one mean-value k-point, away from Γ, VASP relaxed 17 defect structures with PBEsol, and then, with r²SCAN, the best at each charge that the defect held. A relaxation stops, often at its first step in the second functional, once it is predicted to gain under 4 meV more in the first or 8 meV in the second, and that gain is counted. One that runs out of steps may have up to 50 meV left. The size correction (after Kumagai and Oba) uses a static permittivity of 12.1 to 13.6 by axis, from our DFT code's perturbation theory with r²SCAN. That functional gives this crystal a direct gap of only 0.41 eV, so the permittivity is a rough one, from a coarse k-mesh that avoids the points of high symmetry.", "At a charge of 0 or above, the vacancy's holes can bond the anions around it in many ways. So further starting structures brought those anions together, or moved one towards the empty site. The most promising new structures, if any, were also relaxed in r²SCAN, and count where it finds them clearly lower. A still lower one isn't ruled out.", "The remaining notes are on the crystal's structure and ground state.", "r²SCAN puts Cu's and Ag's filled d levels too high, so such a compound's gap is typically 0.6 to 1.1 eV too narrow, and can close."], "caution": "Some of these results are doubtful; see the notes after them.", "values": {"host_band_gap_eV": 1.35}, "structure": {"cell": {"a": 12.505, "b": 5.831, "c": 5.839, "beta": 116.08}, "sites": [["Cu", "4c", 0.2502, 0, 0.3031], ["Cd", "2a", 0, 0.479, 0], ["Ge", "2b", 0, 0.0397, 0.5], ["Te", "4c", 0.142, 0.7794, 0.8721], ["S", "4c", 0.1306, 0.2427, 0.3984]], "relaxed_in": "r²SCAN", "starting_structure": "a calculated one from the Open Quantum Materials Database"}, "ground_state": {"method": "r²SCAN", "program": "our DFT code", "energy_above_hull_meV_per_atom": 41, "magnetic_order": "none"}, "notes_on_the_results": {"notes": ["VASP then ran DD-RSH-CAM on three of the defect's structures and on the perfect cell, with the atoms held. Those are the states that were stable in r²SCAN or might become so, and the hybrid hasn't tested any other charge. The valence-band top is the perfect cell's highest level, moved by r²SCAN's step from its k-point to the true top, and the gap of 1.3 eV is DD-RSH-CAM's by our DFT code. These values leave out spin–orbit coupling, which narrows the ground state's gap by 0.05 eV. DD-RSH-CAM's share of exact exchange falls from 100% at short range to 9% at long range, which is the inverse of the crystal's electronic permittivity, and is half way between at 0.4 Å. In our tests DD-RSH-CAM gives Cu₂O its measured gap, but makes those of CuCl, CuBr and CuI 0.5 to 0.8 eV too wide.", "A carrier is widely spread in the hybrid. In so small a cell its exchange with itself and the size correction then make its level too deep, so that isn't settled. In our tests such acceptors came out 0.15 to 0.35 eV deeper than measured.", "As the Fermi level rises through the gap, the defect's charge goes from 0 to −1, then −2. (0/−1) isn't settled, and came out 0.18 eV above the valence-band top and 1.16 eV below the conduction-band bottom. (−1/−2) lies 0.61 eV above the valence-band top and 0.74 eV below the conduction-band bottom. No positive state was found to be stable in the gap.", "Counting from the valence-band top, the study from r²SCAN's energies, in HSE06's gap of 1.0 eV, has (0/−1) at 0.07 eV; (−1/−2) shallow, about 0.14 eV from the valence-band top by a hydrogen-like model. That puts (0/−1) 0.97 eV below HSE06's conduction-band bottom.", "At a charge of −2, its 2 nearest S (at first 2.58 Å away) move about 0.05 Å inwards, and its 2 nearest Te (at first 2.82 Å away) move about 0.25 Å inwards. At a charge of −1, with one unpaired electron and 53% of the atoms' spin on two Te, its 2 nearest S (at first 2.58 Å away) move about 0.05 Å inwards, and its 2 nearest Te (at first 2.82 Å away) move about 0.35 Å inwards. At a charge of 0, its 2 nearest S (at first 2.58 Å away) move about 0.05 Å inwards, and its 2 nearest Te (at first 2.82 Å away) move about 0.45 Å inwards.", "At a charge of 0 and −1 a carrier has a wide orbital, which in so small a cell gains up to 0.16 eV too much by exchange with itself, so it may be bound that much less."], "on_the_method": {"known_error": "This sort of defect wasn't checked systematically, but donors' levels deeper than 0.1 eV were 0.4 eV from measured ones on average, and anion vacancies' 0.2 eV."}}, "run_times": {"this_property": ["Our DFT code, r²SCAN DFPT permittivity and Born charges with their ground state (8 atoms, 200 k-points, further k-points of its own for the field's response): 2.2 min on 16 vCPUs (AMD EPYC).", "Our DFT code, RPA@r²SCAN dielectric matrix at one q-point with its ground state (8 atoms, 4 k-points, 798 empty bands, 150 eV screening cutoff): 16 s on 16 vCPUs (AMD EPYC).", "Our DFT code, DD-RSH-CAM single point (8 atoms, 75 k-points): 98 s on 16 vCPUs (AMD EPYC).", "Our DFT code, DD-RSH-CAM's screened stand-in single point with band energies (8 atoms, 75 k-points, bands at 1 k-point): 2.1 min on 16 vCPUs (AMD EPYC).", "Our DFT code, r²SCAN single point (8 atoms, 48 k-points): 9 s on 4 vCPUs (AMD EPYC).", "Our DFT code, HSE06 single point with band energies (8 atoms, 75 k-points, bands at 1 k-point): 76 s on 16 vCPUs (AMD EPYC).", "Our DFT code, r²SCAN single point with band energies (8 atoms, 5×5×5 k-mesh, bands at 4 k-points): 16 s on 4 vCPUs (AMD EPYC).", "Our DFT code, r²SCAN DFPT permittivity and Born charges with their ground state (8 atoms, 48 k-points): 2.9 min on 16 vCPUs (AMD EPYC).", "Our DFT code, r²SCAN DFPT Γ-point phonons with their ground state (8 atoms, 48 k-points): 14 min on 16 vCPUs (AMD EPYC).", "pydefect, finite-size charge corrections, 13 runs: 2 to 4 s each on 4 vCPUs (AMD EPYC), summing to 34 s.", "Its runs, timed or not, include those on the perfect crystal, and the semilocal search for the defect's structures."]}}